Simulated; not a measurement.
{"formula": "BaNiPu2S4", "space_group": "Cmcm", "property": "band gap", "method": {"name": "HSE06, without phonons or spin–orbit coupling", "program": "dft", "known_error": "We have no test on such magnets, and in our tests on four magnetic dioxides of actinides HSE06 missed the measured gap by 0.3 eV on average."}, "notes": ["Whether the gap is direct is judged in the zone of the magnetic cell, which is twice as large as the crystal's primitive cell and folds its bands.", "HSE06 with spin–orbit coupling isn't set up here for magnets.", "Spin–orbit coupling, which is left out, splits a partly filled f shell, and may change this gap markedly.", "The remaining notes are on the crystal's structure and ground state.", "A partly filled 5f shell has several states in r²SCAN, and a calculation can end in one that is up to 0.1 eV per atom above the lowest, with another gap and another ranking of the magnetic orders. In our tests, r²SCAN's volumes for metals with moments on plutonium ran from 6% too small to 10% too large.", "The ground state's moments on plutonium are the spins alone, without the orbital moments that spin–orbit coupling brings. The real moments on plutonium, and their order, may be quite different, and in many such metals they vanish.", "DFT can miss strong correlation in the 5f bands of plutonium, so the real states at the Fermi level may be quite different.", "r²SCAN can give a metal moments that are too large, or that the real one lacks, and can choose the wrong order."], "caution": "The crystal's structure or ground state is in some doubt; see the notes after the results.", "values": {"band_gap_eV": 0.07, "gap_type": "direct", "least_direct_gap_eV": 0.07, "band_gap_with_spin_orbit_eV": null}, "structure": {"cell": {"a": 4.007, "b": 13.611, "c": 13.587}, "sites": [["Ba", "4c", 0, 0.1027, 0.25], ["Ni", "4c", 0, 0.8373, 0.25], ["Pu", "8f", 0, 0.3648, 0.0609], ["S", "4a", 0, 0, 0], ["S", "4c", 0, 0.4281, 0.25], ["S", "8f", 0, 0.265, 0.6194]], "relaxed_in": "r²SCAN", "starting_structure": "a calculated one from the Alexandria database"}, "ground_state": {"method": "r²SCAN", "program": "dft", "energy_above_hull_meV_per_atom": 36, "band_gap_eV": 0.0, "band_gap_with_spin_orbit_eV": 0.0, "magnetic_order": "antiferromagnetic"}, "notes_on_the_results": {"notes": ["The remaining notes are on the crystal's structure and ground state.", "The ground state's bands, in r²SCAN, touch or overlap only slightly, and that functional can close a real gap.", "Spin–orbit coupling takes the ground state's density of states at the Fermi level from 0.11 to 0.04 per eV per atom."]}, "run_times": {"this_property": ["HSE06 single point with band energies, 4 runs (32 atoms, 12 k-points, bands at 4 k-points, spin-polarised): 30 to 33 min each on 32 vCPUs (Intel Xeon), summing to 2.1 h.", "PBEsol+U single point, 2 runs (32 atoms, 4 k-points, spin-polarised): 73 s to 7.5 min each on 4 vCPUs (Intel Xeon).", "PBEsol+U search for the lowest filling of the orbitals (32 atoms, 4 k-points, spin-polarised, light settings): 16 min on 4 vCPUs (Intel Xeon).", "Together these used 69 vCPU-hours."]}}